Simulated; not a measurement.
{"formula": "RbHg2PaBr6", "space_group": "P2_1/c", "property": "Bader charges", "method": {"name": "r²SCAN+rVV10, with Bader's analysis of the density", "program": "our DFT code", "known_error": "In our tests on over 100 crystals, our DFT code's and VASP's mean charges of an element differed by 0.01 e in the median, and by about 0.3 e at most, in perchlorates, where our DFT code's match a calculation with all the electrons."}, "notes": ["A Bader charge is not an oxidation state: in a salt it's usually smaller, and in an alloy it also counts how the atoms share the space.", "Our own script averages the atoms' charges, and gives any maximum of the density on a bond between two like atoms of a non-metal or metalloid to those atoms.", "The values leave out spin–orbit coupling.", "The remaining notes are on the crystal's structure and ground state.", "Few compounds of Pa have been made, so a missing competing phase is likelier than usual.", "Where empty 5f levels set the gap, that in r²SCAN+rVV10 can be far narrower than a hybrid functional's, and we haven't tested it against measurement.", "With spin–orbit coupling a gap in r²SCAN+rVV10 is usually too narrow, so it needn't be nearer the real one than the gap without."], "caution": "The crystal's structure or ground state is in some doubt; see the notes after the results.", "values": {"mean_charges_e": {"Rb": 0.86, "Hg": 0.01, "Pa": 2.43, "Br": -0.55}, "mean_basin_volumes_Å3": {"Rb": 29.2, "Hg": 42.0, "Pa": 19.0, "Br": 39.5}}, "structure": {"cell": {"a": 7.673, "b": 8.75, "c": 12.237, "beta": 113.25}, "sites": [["Rb", "2a", 0, 0, 0], ["Hg", "4e", 0.1459, 0.0953, 0.7568], ["Pa", "2d", 0.5, 0, 0.5], ["Br", "4e", 0.1718, 0.1334, 0.4823], ["Br", "4e", 0.3343, 0.7209, 0.4571], ["Br", "4e", 0.4107, 0.0403, 0.2638]], "relaxed_in": "r²SCAN+rVV10", "starting_structure": "a calculated one from the Alexandria database"}, "ground_state": {"method": "r²SCAN+rVV10", "program": "our DFT code", "energy_above_hull_meV_per_atom": 91, "magnetic_order": "none"}, "notes_on_the_results": {"notes": ["The basins leave out 2% of the cell, where the density is under 0.001 electrons per bohr³.", "The remaining notes are on the crystal's structure and ground state.", "The crystal's relaxation moved far from the starting structure."]}, "run_times": {"this_property": ["Our DFT code, r²SCAN+rVV10 single point with Bader charges (20 atoms, 60 k-points): 39 s on 16 vCPUs (Intel Xeon)."]}}